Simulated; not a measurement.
{"formula": "V3Mo2Al", "space_group": "P4/mmm", "property": "magnetic ground state among collinear orders", "method": {"name": "r²SCAN", "program": "dft", "known_error": "On metals of V to Ni other than oxides and halides in our tests, it told rightly whether a magnet has a net moment or is an antiferromagnet in 82 of 96, made strong magnets' net moments 14% too large on average, and gave moments to 13 of 22 that have no magnetic order. Its competing phases and elements may have used any of our builds. Put on one zero, their energies agreed within 0.13 meV per atom in nine of ten, but about one magnetic run in fifty ended in another state."}, "notes": ["The moments are spins alone, and a site's is that within a sphere whose radius is about 0.4 of its atom's shortest bond.", "A label such as V2 counts that element's sites, in the structure's order.", "Plain r²SCAN's moments in the antiferromagnetic metals that we tested were about right where the measured ones are large, but 1 to 2 μB too high where those are about 2 μB or less. Plain r²SCAN also gives moments, small or large, to many metals that have no magnetic order."], "caution": "Some of these results are doubtful; see the notes after them.", "structure": {"cell": {"a": 3.114, "c": 8.956}, "sites": [["V", "1a", 0, 0, 0], ["V", "2g", 0, 0, 0.3263], ["Mo", "2h", 0.5, 0.5, 0.1716], ["Al", "1d", 0.5, 0.5, 0.5]], "relaxed_in": "r²SCAN", "starting_structure": "a calculated one from the Alexandria database"}, "values": {"magnetic_order": "antiferromagnetic", "kind_of_order_is_decided_in_this_method": true, "net_moment_μB_per_formula_unit": 0.0, "site_moments_μB": {"V2": [1.02, -1.02], "Mo": [0.24, -0.24]}, "list_of_orders": [{"order": "the ground state's order (spins opposed in all of the V2–V2 pairs at 3.04 Å and all at 5.82 Å)", "energy_meV_per_magnetic_atom": -21}, {"order": "spins opposed in all of the V2–V2 pairs at 3.04 Å and none at 5.82 Å (0.7 μB on V)", "energy_meV_per_magnetic_atom": -9.6}, {"order": "no moments", "energy_meV_per_magnetic_atom": 0}]}, "ground_state": {"method": "r²SCAN", "program": "dft", "energy_above_hull_meV_per_atom": 43}, "notes_on_the_results": {"notes": ["By their coarse meshes of k-points, the list's energies can be several meV off.", "Spins are opposed in 1/5 of the V2–V2 pairs at 3.11 Å and in half at 4.40 Å. The spins form alternating (001) layers, 3.1 to 5.8 Å apart.", "This is the lowest state found from 11 collinear starts. The list's distances and energies, per magnetic atom, are from rougher runs with fewer k-points, on the structure relaxed from parallel spins. With the two compared states relaxed and with the full k-points, this state lies 25 meV per magnetic atom below the state without moments. The atoms that count as magnetic here are 2/3 of the V."]}}